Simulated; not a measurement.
{"formula": "SrBiAlS4", "space_group": "P2_1/m", "property": "infrared spectrum", "method": {"name": "r²SCAN+rVV10, from the harmonic vibrations at Γ and the Born charges, with the response to a field in r²SCAN", "program": "dft", "known_error": "In our tests of r²SCAN on 200 measured infrared and Raman lines of 41 crystals, half of the frequencies were within 1.6% and nine in ten within 7%, soft ones worst, but no intensity was compared with a measurement."}, "notes": ["By symmetry, the optical modes are 13Ag + 8Bg, seen in Raman spectra alone; and 7Au + 11Bu, seen in infrared spectra alone.", "Only a few kinds of bond are examined in naming a mode's motion, so it may also stretch others.", "The lines are at their harmonic, transverse frequencies, and a negative one is imaginary. Stability away from Γ wasn't calculated. Intensities are areas, averaged over directions and for a mole of the formula as it's written. A relative one has the largest as 100, and is null where symmetry forbids the line. Brackets give the direction of the field that is absorbed. Only the main shares of the kinetic energy are given.", "The values leave out spin–orbit coupling.", "The remaining notes are on the crystal's structure and ground state.", "Without spin–orbit coupling, the gap in r²SCAN+rVV10 of a compound of Pb, Bi or Po can be far wider than the real one, as it is in PbTe and Bi₂Te₃.", "With spin–orbit coupling a gap in r²SCAN+rVV10 is usually too narrow, so it needn't be nearer the real one than the gap without."], "caution": "Some of these results are doubtful; see the notes after them.", "values": {"infrared_active_lines": 18, "strongest_line_cm-1": null, "as_calculated_for_the_unstable_structure": {"strongest_line_cm-1": 145, "its_intensity_km_per_mol": 557, "total_intensity_km_per_mol": 3416, "highest_polar_longitudinal_frequency_cm-1": 516, "lines": [{"frequency_cm-1": -62, "symmetry": "Au (∥ b)", "relative_intensity": 30, "raman_active": false, "kinetic_energy": "S 80%"}, {"frequency_cm-1": -11, "symmetry": "Bg", "relative_intensity": null, "raman_active": true, "kinetic_energy": "Bi 48%, Sr 27%, S 26%"}, {"frequency_cm-1": 27, "symmetry": "Au (∥ b)", "relative_intensity": 1, "raman_active": false, "kinetic_energy": "Sr 48%, Bi 29%, S 23%"}, {"frequency_cm-1": 45, "symmetry": "Ag", "relative_intensity": null, "raman_active": true, "kinetic_energy": "Bi 93%"}, {"frequency_cm-1": 60, "symmetry": "Bg", "relative_intensity": null, "raman_active": true, "kinetic_energy": "Bi 43%, Sr 37%, S 18%"}, {"frequency_cm-1": 70, "symmetry": "Ag", "relative_intensity": null, "raman_active": true, "kinetic_energy": "Bi 87%"}, {"frequency_cm-1": 78, "symmetry": "Bu (⊥ b)", "relative_intensity": 7, "raman_active": false, "kinetic_energy": "Sr 53%, Bi 40%"}, {"frequency_cm-1": 90, "symmetry": "Ag", "relative_intensity": null, "raman_active": true, "kinetic_energy": "Sr 79%"}, {"frequency_cm-1": 91, "symmetry": "Bg", "relative_intensity": null, "raman_active": true, "kinetic_energy": "S 67%, Sr 27%"}, {"frequency_cm-1": 101, "symmetry": "Au (∥ b)", "relative_intensity": 1, "raman_active": false, "kinetic_energy": "S 78%", "motion": "turns AlS₄ groups"}, {"frequency_cm-1": 110, "symmetry": "Ag", "relative_intensity": null, "raman_active": true, "kinetic_energy": "Sr 75%, S 17%"}, {"frequency_cm-1": 119, "symmetry": "Bg", "relative_intensity": null, "raman_active": true, "kinetic_energy": "S 70%, Al 23%", "motion": "shifts AlS₄ groups"}, {"frequency_cm-1": 125, "symmetry": "Bu (⊥ b)", "relative_intensity": 39, "raman_active": false, "kinetic_energy": "Bi 47%, S 32%, Al 16%", "motion": "stretches Bi–S"}, {"frequency_cm-1": 136, "symmetry": "Au (∥ b)", "relative_intensity": 25, "raman_active": false, "kinetic_energy": "S 73%", "motion": "stretches Bi–S"}, {"frequency_cm-1": 137, "symmetry": "Bu (⊥ b)", "relative_intensity": 81, "raman_active": false, "kinetic_energy": "Sr 63%, S 34%"}, {"frequency_cm-1": 145, "symmetry": "Bu (⊥ b)", "relative_intensity": 100, "raman_active": false, "kinetic_energy": "S 55%, Sr 28%"}, {"frequency_cm-1": 147, "symmetry": "Ag", "relative_intensity": null, "raman_active": true, "kinetic_energy": "S 81%", "motion": "stretches Bi–S"}, {"frequency_cm-1": 150, "symmetry": "Bg", "relative_intensity": null, "raman_active": true, "kinetic_energy": "S 95%", "motion": "bends AlS₄ groups"}, {"frequency_cm-1": 152, "symmetry": "Ag", "relative_intensity": null, "raman_active": true, "kinetic_energy": "S 80%, Al 15%"}, {"frequency_cm-1": 166, "symmetry": "Au (∥ b)", "relative_intensity": 10, "raman_active": false, "kinetic_energy": "S 91%", "motion": "bends AlS₄ groups"}, {"frequency_cm-1": 179, "symmetry": "Au (∥ b)", "relative_intensity": 49, "raman_active": false, "kinetic_energy": "S 87%", "motion": "bends AlS₄ groups"}, {"frequency_cm-1": 180, "symmetry": "Ag", "relative_intensity": null, "raman_active": true, "kinetic_energy": "S 59%, Al 22%, Sr 16%", "motion": "shifts AlS₄ groups"}, {"frequency_cm-1": 186, "symmetry": "Bu (⊥ b)", "relative_intensity": 3, "raman_active": false, "kinetic_energy": "S 90%", "motion": "turns AlS₄ groups"}, {"frequency_cm-1": 189, "symmetry": "Bg", "relative_intensity": null, "raman_active": true, "kinetic_energy": "S 90%", "motion": "stretches Bi–S"}, {"frequency_cm-1": 199, "symmetry": "Bg", "relative_intensity": null, "raman_active": true, "kinetic_energy": "S 96%", "motion": "bends AlS₄ groups"}, {"frequency_cm-1": 221, "symmetry": "Ag", "relative_intensity": null, "raman_active": true, "kinetic_energy": "S 93%", "motion": "bends AlS₄ groups"}, {"frequency_cm-1": 224, "symmetry": "Bu (⊥ b)", "relative_intensity": 27, "raman_active": false, "kinetic_energy": "S 84%", "motion": "bends AlS₄ groups"}, {"frequency_cm-1": 235, "symmetry": "Bu (⊥ b)", "relative_intensity": 19, "raman_active": false, "kinetic_energy": "S 74%, Al 18%", "motion": "bends AlS₄ groups"}, {"frequency_cm-1": 244, "symmetry": "Ag", "relative_intensity": null, "raman_active": true, "kinetic_energy": "S 79%", "motion": "bends AlS₄ groups"}, {"frequency_cm-1": 274, "symmetry": "Ag", "relative_intensity": null, "raman_active": true, "kinetic_energy": "S 90%", "motion": "bends AlS₄ groups"}, {"frequency_cm-1": 282, "symmetry": "Bu (⊥ b)", "relative_intensity": 12, "raman_active": false, "kinetic_energy": "S 91%", "motion": "bends AlS₄ groups"}, {"frequency_cm-1": 374, "symmetry": "Ag", "relative_intensity": null, "raman_active": true, "kinetic_energy": "S 99%", "motion": "stretches Al–S symmetrically"}, {"frequency_cm-1": 378, "symmetry": "Bu (⊥ b)", "relative_intensity": 6, "raman_active": false, "kinetic_energy": "S 99%", "motion": "stretches Al–S symmetrically"}, {"frequency_cm-1": 438, "symmetry": "Au (∥ b)", "relative_intensity": 63, "raman_active": false, "kinetic_energy": "Al 61%, S 39%", "motion": "stretches Al–S antisymmetrically"}, {"frequency_cm-1": 438, "symmetry": "Bg", "relative_intensity": null, "raman_active": true, "kinetic_energy": "Al 61%, S 39%", "motion": "stretches Al–S antisymmetrically"}, {"frequency_cm-1": 468, "symmetry": "Bu (⊥ b)", "relative_intensity": 46, "raman_active": false, "kinetic_energy": "Al 59%, S 41%", "motion": "stretches Al–S antisymmetrically"}, {"frequency_cm-1": 469, "symmetry": "Ag", "relative_intensity": null, "raman_active": true, "kinetic_energy": "Al 58%, S 42%", "motion": "stretches Al–S antisymmetrically"}, {"frequency_cm-1": 489, "symmetry": "Bu (⊥ b)", "relative_intensity": 93, "raman_active": false, "kinetic_energy": "Al 62%, S 38%", "motion": "stretches Al–S antisymmetrically"}, {"frequency_cm-1": 490, "symmetry": "Ag", "relative_intensity": null, "raman_active": true, "kinetic_energy": "Al 63%, S 36%", "motion": "stretches Al–S antisymmetrically"}]}}, "structure": {"cell": {"a": 6.597, "b": 6.722, "c": 8.035, "beta": 107.67}, "sites": [["Sr", "2e", 0.2431, 0.25, 0.4406], ["Bi", "2e", 0.2717, 0.25, 0.9574], ["Al", "2e", 0.7336, 0.25, 0.8114], ["S", "2e", 0.9396, 0.25, 0.0887], ["S", "2e", 0.9374, 0.25, 0.6372], ["S", "4f", 0.495, 0.0043, 0.2421]], "relaxed_in": "r²SCAN+rVV10", "starting_structure": "a calculated one from the Alexandria database"}, "ground_state": {"method": "r²SCAN+rVV10", "program": "dft", "energy_above_hull_meV_per_atom": 71, "magnetic_order": "none"}, "notes_on_the_results": {"notes": ["The second strongest line, at 489 cm⁻¹, is 93% as strong as the strongest, so a small error could make them change places. No line or strength counts as a value, since the structure is unstable.", "The Born charges, as means over directions and each element's atoms, are 2.95 for Sr, 4.47 for Bi, 2.16 for Al and −2.39 for S. A line's dipole needn't follow from the mean Born charges, since their principal values run from 2.37 to 4.02 for Sr, from 1.15 to 3.07 for Al and from −3.26 to −1.38 for S.", "An imaginary frequency means that in r²SCAN+rVV10 the crystal would distort along that vibration. Moving the atoms along the vibration at 62i cm⁻¹ would lower the space group to P2_1."]}, "run_times": {"this_property": ["r²SCAN+rVV10 finite-difference Γ-point phonons with their ground state (14 atoms, 48 k-points): 2.0 min on 16 vCPUs (Intel Xeon).", "r²SCAN DFPT permittivity and Born charges with their ground state (14 atoms, 48 k-points, further k-points of its own for the field's response): 64 s on 16 vCPUs (Intel Xeon).", "Together these used 50 vCPU-minutes."]}}